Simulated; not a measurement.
{"formula": "SrCaCuSb2", "space_group": "Cmc2_1", "property": "orbital make-up of the electronic states", "method": {"name": "r²SCAN+rVV10, with Löwdin's projections of the states", "program": "our DFT code", "known_error": "In our tests on 61 crystals, our DFT code and VASP agreed within 0.05 eV on a centre and 1 point on a share nine times in ten, but another choice of orbitals often changes a share by 10 to 60% of itself, and typically moves a centre by 0.1 eV, or by 0.3 for an early metal's d and 0.7 for a metal's p."}, "notes": ["Our DFT code projects the states on free atoms' orbitals, made orthogonal by Löwdin's method, and our own script averages over energy, so counts and shares are approximate.", "A shell's centre is the mean energy of the middle 80% of its filled states, over all its element's atoms, and its marks are the means around their 10% and 90% points. Its count includes its share of the bonds, so a formally empty shell has one too.", "Energies are from the Fermi level, and states are counted down to −12 eV, or −17 for Sb 5s and Sb 5p. A shell may have gaps between its marks, so its centre is a mean and needn't be a level. Weight in a distant band can pull a mark far out, and the centre too.", "Densities of states are of both spins, and are converged to about 5%, except beside narrow peaks and in dips. Those at the Fermi level are averaged over about 0.1 eV, so beside a steep edge they take in its tail.", "The rest of the states lies in shells that aren't named, such as most elements' outer s, or in no orbital, as between the atoms. Most metals' empty p shells aren't projected on, so their neighbours' counts and shares take in part of that weight.", "The empty d shells of Sr and Ca are projected on for the shares, and not for the counts.", "The d shells of Sr and Ca are wide enough to take in part of the neighbours' states, so their weight at the Fermi level can be too high.", "These states are calculated without spin–orbit coupling, which would split Sb 5p."], "structure": {"cell": {"a": 4.583, "b": 17.228, "c": 7.131}, "sites": [["Sr", "4a", 0, 0.2074, 0], ["Ca", "4a", 0, 0.0135, 0.2642], ["Cu", "4a", 0, 0.4142, 0.1109], ["Sb", "4a", 0, 0.1559, 0.5301], ["Sb", "4a", 0, 0.436, 0.4869]], "relaxed_in": "r²SCAN+rVV10", "starting_structure": "a calculated one from the Open Quantum Materials Database"}, "values": {"filled_shells": {"Cu 3d": {"electrons_per_atom": 9.8, "centre_eV": -2.54, "lower_mark_eV": -3.1, "upper_mark_eV": -1.4}, "Sb 5s": {"electrons_per_atom": 1.8, "centre_eV": -8.77, "lower_mark_eV": -9.4, "upper_mark_eV": -6.5}, "Sb 5p": {"electrons_per_atom": 4.6, "centre_eV": -1.76, "lower_mark_eV": -3.6, "upper_mark_eV": -0.4}}, "states_at_the_fermi_level_per_eV_per_atom": 0.53, "mean_states_per_eV_per_atom_in_ranges_from_the_fermi_level": {"−1.5 to 0 eV": 0.83, "−0.3 to 0 eV": 0.63, "0 to 0.3 eV": 0.37, "0 to 1.5 eV": 0.14}, "shares_at_the_fermi_level_percent": {"Sb 5p": 62, "Cu 3d": 13, "Sr 4d": 12, "Ca 3d": 8, "Sb 5s": 1, "the rest": 4}, "states_at_the_fermi_level_per_eV_per_atom_of_its_element": {"Sr 4d": 0.31, "Ca 3d": 0.21, "Cu 3d": 0.36, "Sb 5s": 0.013, "Sb 5p": 0.83}}, "ground_state": {"method": "r²SCAN+rVV10", "program": "our DFT code", "energy_above_hull_meV_per_atom": 87, "magnetic_order": "none"}, "notes_on_the_results": {"notes": ["Within 1.5 eV of the Fermi level the density of states, per eV and atom and averaged over about 0.1 eV, is highest (1.09) at −0.80 eV. It stays above half of that from −1.73 to −0.03 eV, which reaches beyond those 1.5 eV. Unaveraged, it is under 0.002, as in a gap or a very light band, from about +1.03 to +1.28 eV."]}, "run_times": {"this_property": ["Our DFT code, r²SCAN+rVV10 single point with density of states, 2 runs (10 atoms, 320 k-points, 2,025-point k-mesh for the density of states): 62 to 77 s each on 16 vCPUs (AMD EPYC).", "Of these, the runs added for the analysis of the shells (methods run: r²SCAN+rVV10) used 21 vCPU-minutes.", "Of these, the runs added for the analysis of the Fermi level (methods run: r²SCAN+rVV10) used 17 vCPU-minutes.", "A calculation may also rest on runs that weren't added for it."]}}